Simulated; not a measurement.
{"formula": "FeV5O12", "space_group": "P1", "property": "electric field gradients and quadrupole couplings", "method": {"name": "r²SCAN+U (U = 2.5 eV on Fe and 1 eV on V)", "program": "dft", "known_error": "In our tests on 74 crystals, none a known magnet or with a U, 83 quadrupole couplings lay typically 10% from the measured ones, but small ones can be far off, and in four salts with nearly degenerate d orbitals Fe's Mössbauer splittings were mostly 1.6 to 3 times too large."}, "notes": ["The gradients are for atoms at rest. Vzz is the tensor's principal value of largest size. A coupling is the size of eQVzz/h, for the isotope's tabulated quadrupole moment Q (Stone, IAEA, INDC(NDS)-0833, 2021). A site's number counts its element's sites in the structure's order.", "The gradients are those of the magnetic state, whose order, uneven filling of the orbitals or slight distortion can give a site a gradient or an asymmetry that the structure's symmetry forbids. Where it makes a site's atoms differ, the largest is given. An NQR line leaves out the hyperfine field of that order, which would split it.", "The remaining notes are on the crystal's structure and ground state.", "Another structure of this formula, one from our own calculations in space group P-1, lies 11 meV per atom below the crystal.", "In our tests on oxides, the gap in r²SCAN with a U missed measured ones by 0.5 eV on average, and was about as often too wide as too narrow.", "r²SCAN+U can choose the wrong magnetic order, or give one to a crystal that really has none.", "With a U, an order of the d orbitals can distort a crystal far more than it really does."], "caution": "Some of these results are doubtful; see the notes after them.", "structure": {"cell": {"a": 5.784, "b": 6.705, "c": 6.725, "alpha": 84.08, "beta": 74.85, "gamma": 75.09}, "sites": [["Fe", "1a", 0, 0, 0], ["V", "1a", 0.0129, 0.8793, 0.5245], ["V", "1a", 0.4919, 0.2974, 0.2982], ["V", "1a", 0.5047, 0.1709, 0.824], ["V", "1a", 0.5185, 0.6965, 0.7017], ["V", "1a", 0.9994, 0.4741, 0.1145], ["O", "1a", 0.0293, 0.9997, 0.2978], ["O", "1a", 0.1256, 0.2726, 0.9517], ["O", "1a", 0.1941, 0.4426, 0.2835], ["O", "1a", 0.3119, 0.7396, 0.5402], ["O", "1a", 0.4106, 0.8892, 0.8712], ["O", "1a", 0.4791, 0.1891, 0.5338], ["O", "1a", 0.5309, 0.4637, 0.8172], ["O", "1a", 0.6022, 0.1245, 0.1065], ["O", "1a", 0.7018, 0.4597, 0.2521], ["O", "1a", 0.8153, 0.7106, 0.5539], ["O", "1a", 0.8833, 0.0473, 0.7189], ["O", "1a", 0.9893, 0.7023, 0.9924]], "relaxed_in": "r²SCAN+U (U = 2.5 eV on Fe and 1 eV on V)", "starting_structure": "a calculated one from the Alexandria database"}, "values": {"sites": {"Fe": {"Vzz_1e21_V_per_m2": 17.3, "asymmetry": 0.29}, "V1": {"Vzz_1e21_V_per_m2": -3.58, "asymmetry": 0.7, "Vzz_axis": "at 23° to its shortest bond (to O)", "isotope": "51V", "quadrupole_coupling_size_MHz": 4.51, "highest_NQR_line_MHz": 0.915}, "V2": {"Vzz_1e21_V_per_m2": -4.64, "asymmetry": 0.36, "Vzz_axis": "at 24° to its shortest bond (to O)", "isotope": "51V", "quadrupole_coupling_size_MHz": 5.84, "highest_NQR_line_MHz": 1.23}, "V3": {"Vzz_1e21_V_per_m2": 1.95, "asymmetry": 0.64, "Vzz_axis": "at 80° to its shortest bond (to O)", "isotope": "51V", "quadrupole_coupling_size_MHz": 2.45, "highest_NQR_line_MHz": 0.503}, "V4": {"Vzz_1e21_V_per_m2": -4.37, "asymmetry": 0.26, "Vzz_axis": "at 24° to its shortest bond (to O)", "isotope": "51V", "quadrupole_coupling_size_MHz": 5.5, "highest_NQR_line_MHz": 1.17}, "V5": {"Vzz_1e21_V_per_m2": -3.58, "asymmetry": 0.56, "Vzz_axis": "at 20° to its shortest bond (to O)", "isotope": "51V", "quadrupole_coupling_size_MHz": 4.5, "highest_NQR_line_MHz": 0.933}, "O1": {"Vzz_1e21_V_per_m2": 2.59, "asymmetry": 0.94, "isotope": "17O", "quadrupole_coupling_size_MHz": 1.6, "highest_NQR_line_MHz": 0.428}, "O2": {"Vzz_1e21_V_per_m2": -3.57, "asymmetry": 0.38, "isotope": "17O", "quadrupole_coupling_size_MHz": 2.21, "highest_NQR_line_MHz": 0.645}, "O3": {"Vzz_1e21_V_per_m2": 3.78, "asymmetry": 0.15, "isotope": "17O", "quadrupole_coupling_size_MHz": 2.34, "highest_NQR_line_MHz": 0.699}, "O4": {"Vzz_1e21_V_per_m2": 3.89, "asymmetry": 0.2, "isotope": "17O", "quadrupole_coupling_size_MHz": 2.41, "highest_NQR_line_MHz": 0.717}, "O5": {"Vzz_1e21_V_per_m2": -3.68, "asymmetry": 0.36, "isotope": "17O", "quadrupole_coupling_size_MHz": 2.28, "highest_NQR_line_MHz": 0.667}, "O6": {"Vzz_1e21_V_per_m2": -2.28, "asymmetry": 0.64, "isotope": "17O", "quadrupole_coupling_size_MHz": 1.41, "highest_NQR_line_MHz": 0.396}, "O7": {"Vzz_1e21_V_per_m2": -2.44, "asymmetry": 0.79, "isotope": "17O", "quadrupole_coupling_size_MHz": 1.51, "highest_NQR_line_MHz": 0.414}, "O8": {"Vzz_1e21_V_per_m2": -3.79, "asymmetry": 0.38, "isotope": "17O", "quadrupole_coupling_size_MHz": 2.34, "highest_NQR_line_MHz": 0.685}, "O9": {"Vzz_1e21_V_per_m2": 3.86, "asymmetry": 0.21, "isotope": "17O", "quadrupole_coupling_size_MHz": 2.39, "highest_NQR_line_MHz": 0.71}, "O10": {"Vzz_1e21_V_per_m2": 3.77, "asymmetry": 0.14, "isotope": "17O", "quadrupole_coupling_size_MHz": 2.33, "highest_NQR_line_MHz": 0.697}, "O11": {"Vzz_1e21_V_per_m2": -3.72, "asymmetry": 0.31, "isotope": "17O", "quadrupole_coupling_size_MHz": 2.3, "highest_NQR_line_MHz": 0.679}, "O12": {"Vzz_1e21_V_per_m2": 2.99, "asymmetry": 0.65, "isotope": "17O", "quadrupole_coupling_size_MHz": 1.85, "highest_NQR_line_MHz": 0.519}}}, "ground_state": {"method": "r²SCAN+U", "program": "dft", "energy_above_hull_meV_per_atom": 48, "magnetic_order": "ferromagnetic"}, "notes_on_the_results": {"notes": ["By Löwdin's projections, V1's d orbitals hold 3.22 electrons, and dxy + dx²−y² − (dxz + dyz)/2 − dz² is −0.17, with z along the axis of Vzz; V2's d orbitals hold 3.22 electrons, and dxy + dx²−y² − (dxz + dyz)/2 − dz² is −0.19, with z along the axis of Vzz; V4's d orbitals hold 3.22 electrons, and dxy + dx²−y² − (dxz + dyz)/2 − dz² is −0.20, with z along the axis of Vzz. These counts move charge from anions to cations, so they compare only between sites with like neighbours, and to about 0.03 electron. A positive imbalance makes Vzz more positive, but uneven p orbitals, which aren't counted, often outweigh it.", "Where the asymmetry is near 1, Vzz's sign and axis say little.", "The remaining notes are on the crystal's structure and ground state.", "The crystal's relaxation began in space group C2 with 18 atoms in the primitive cell, and didn't keep that symmetry.", "The electrons with a U may settle in several states, and this is the lowest that a search found in this cell."]}, "run_times": {"this_property": ["r²SCAN+U single point with electric field gradients (18 atoms, 224 k-points, spin-polarised): 1.9 min on 16 vCPUs (AMD EPYC).", "r²SCAN+U single point (18 atoms, 224 k-points, spin-polarised): 2.0 min on 16 vCPUs (AMD EPYC).", "Together these used 63 vCPU-minutes."]}}